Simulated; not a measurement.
{"formula": "Sb11S18", "space_group": "P1", "property": "relaxed structure and formation energy", "method": {"name": "r²SCAN+rVV10", "program": "dft"}, "notes": ["The values with spin–orbit coupling rest on a further run, with no atom moved. All the others leave it out.", "The hull is built from a list of measured and predicted phases of these elements, in the same method. Most of those were relaxed by a learned potential and then loosely by DFT, which in a few left the potential's cell as it was.", "The states at the Fermi level are averaged over about 0.1 eV.", "A label such as Sb1 counts that element's sites, in the structure's order.", "The formation energy is relative to rhombohedral Sb and orthorhombic S₈.", "Our list of phases has no other structure of this formula, so none was compared."], "caution": "Some of these results are doubtful; see the notes after them.", "values": {"formation_energy_eV_per_atom": -0.218, "energy_above_hull_meV_per_atom": 84, "cohesive_energy_eV_per_atom": 3.19, "band_gap_eV": 0.0, "states_at_fermi_level_per_eV_per_atom": 0.2, "unenhanced_sommerfeld_coefficient_mJ_per_K2_per_mol_of_atoms": 0.46, "density_g_per_cm3": 4.32, "volume_Å3_per_atom": 25.38, "magnetic_order": "none", "formation_energy_with_spin_orbit_eV_per_atom": -0.209, "band_gap_with_spin_orbit_eV": 0.0, "states_at_fermi_level_with_spin_orbit_per_eV_per_atom": 0.2, "dimensions_of_bonding": 3, "is_polar": true, "nearest_neighbours_Å": {"Sb–S": 2.36}, "neighbours": {"Sb1 and Sb11": "5 S at 2.52 to 3.10 Å [more S from 3.46 Å]", "Sb2": "5 S (3 at 2.47 to 2.56 and 2 at 3.18 to 3.19 Å) [SbS₃ trigonal pyramid; 1 more S at 3.45 Å]", "Sb3": "5 S at 2.36 to 2.70 Å [distorted SbS₅ square pyramid]", "Sb4 and Sb8": "6 S at 2.47 to 3.19 Å", "Sb5": "6 S at 2.54 to 2.97 Å [SbS₆ octahedron, uneven bonds, angles 82 to 99°]", "Sb6, Sb7 and Sb10": "6 S (3 at 2.48 to 2.59 and 3 at 2.94 to 3.25 Å)", "Sb9": "5 S at 2.44 to 2.90 Å [SbS₅ square pyramid; 1 more S at 3.38 Å]", "S1, S9 and S10": "2 Sb at 2.39 to 2.56 Å (97 to 100° apart)", "S2 and S4": "3 Sb (2 at 2.47 to 2.53 and 1 at 3.10 to 3.18 Å, the nearest two 95 to 114° apart)", "S3": "3 Sb (1 at 2.36, 1 at 2.72 and 1 at 2.87 Å)", "S5, S6 and S11": "3 Sb at 2.49 to 2.86 Å", "S7": "6 Sb at 2.54 to 3.18 Å", "S8": "5 Sb (2 at 2.57 to 2.63 and 3 at 2.99 to 3.19 Å, the nearest two 95° apart)", "S12": "3 Sb (1 at 2.47, 1 at 2.55 and 1 at 3.01 Å, the nearest two 107° apart)", "S13": "3 Sb (1 at 2.53, 1 at 2.56 and 1 at 2.70 Å)", "S14": "3 Sb (1 at 2.48, 1 at 2.52 and 1 at 3.19 Å, the nearest two 93° apart)", "S15 and S18": "4 Sb at 2.54 to 3.10 Å", "S16": "5 Sb (1 at 2.50 and 4 at 2.80 to 3.25 Å)", "S17": "4 Sb (2 at 2.52 to 2.58 and 2 at 3.18 to 3.19 Å, the nearest two 97° apart)"}, "shortest_distances_of_other_pairs_Å": {"Sb–Sb": 3.62}, "lowest_mixture_of_other_formulas": [{"formula": "Sb2S3", "space_group": "Pnma", "share_of_atoms": 0.948, "formation_energy_eV_per_atom": -0.319, "structure_is_from": "the Materials Project"}, {"formula": "S", "share_of_atoms": 0.052}], "energy_above_that_mixture_meV_per_atom": 84}, "structure": {"cell": {"a": 6.641, "b": 7.937, "c": 15.175, "alpha": 75.84, "beta": 80.99, "gamma": 72.31}, "sites": [["Sb", "1a", 0, 0, 0], ["Sb", "1a", -0.0117, 0.7154, 0.2305], ["Sb", "1a", 0.0585, 0.1747, 0.1994], ["Sb", "1a", 0.1791, 0.3671, 0.6889], ["Sb", "1a", 0.1861, 0.8898, 0.6675], ["Sb", "1a", 0.3723, 0.2019, 0.4107], ["Sb", "1a", 0.6087, 0.9483, 0.8194], ["Sb", "1a", 0.6215, 0.473, 0.8041], ["Sb", "1a", 0.7425, 0.7859, 0.5426], ["Sb", "1a", 0.7582, 0.3037, 0.5331], ["Sb", "1a", 0.9584, 0.5199, 0.9929], ["S", "1a", 0.1877, 0.8828, 0.2944], ["S", "1a", 0.2073, 0.6947, 0.0844], ["S", "1a", 0.244, 0.1711, 0.0534], ["S", "1a", 0.2981, 0.3174, 0.248], ["S", "1a", 0.3376, 0.2508, 0.8427], ["S", "1a", 0.3422, 0.7741, 0.8431], ["S", "1a", 0.4512, 0.0751, 0.6202], ["S", "1a", 0.446, 0.6193, 0.6076], ["S", "1a", 0.6408, 0.3778, 0.3777], ["S", "1a", 0.617, 0.9046, 0.3906], ["S", "1a", 0.6826, 0.8459, 0.9839], ["S", "1a", 0.6889, 0.3702, 0.9665], ["S", "1a", 0.7822, 0.031, 0.151], ["S", "1a", 0.7885, 0.4664, 0.1542], ["S", "1a", 0.9181, 0.6427, 0.7531], ["S", "1a", 0.9167, 0.1863, 0.7373], ["S", "1a", 1.0046, 0.5029, 0.4931], ["S", "1a", 1.0288, 1.012, 0.5072]], "relaxed_in": "r²SCAN+rVV10", "before_relaxation": {"source": "a calculated one from the Alexandria database", "space_group": "P1", "cell": {"a": 6.928, "b": 7.942, "c": 15.697, "alpha": 76.87, "beta": 84.86, "gamma": 72.73}, "sites": [["Sb", "1a", 0, 0, 0], ["Sb", "1a", 0.0018, 0.7163, 0.2216], ["Sb", "1a", 0.0836, 0.1767, 0.193], ["Sb", "1a", 0.1464, 0.3572, 0.6982], ["Sb", "1a", 0.1617, 0.8718, 0.6798], ["Sb", "1a", 0.3369, 0.1824, 0.4198], ["Sb", "1a", 0.5958, 0.9427, 0.8197], ["Sb", "1a", 0.6167, 0.4592, 0.8068], ["Sb", "1a", 0.6962, 0.7726, 0.5619], ["Sb", "1a", 0.7093, 0.2803, 0.5576], ["Sb", "1a", 0.9528, 0.5217, 0.9943], ["S", "1a", 0.167, 0.8965, 0.2975], ["S", "1a", 0.2097, 0.6906, 0.0868], ["S", "1a", 0.2475, 0.166, 0.0537], ["S", "1a", 0.3089, 0.3082, 0.2557], ["S", "1a", 0.3402, 0.2392, 0.847], ["S", "1a", 0.3512, 0.7548, 0.8464], ["S", "1a", 0.4025, 0.0672, 0.6297], ["S", "1a", 0.4102, 0.5986, 0.6252], ["S", "1a", 0.5748, 0.3689, 0.407], ["S", "1a", 0.584, 0.8851, 0.41], ["S", "1a", 0.6903, 0.8443, 0.9802], ["S", "1a", 0.7005, 0.3602, 0.9668], ["S", "1a", 0.8028, 0.0311, 0.1415], ["S", "1a", 0.809, 0.4625, 0.1501], ["S", "1a", 0.8991, 0.6308, 0.7616], ["S", "1a", 0.9058, 0.1646, 0.7503], ["S", "1a", 0.942, 0.4811, 0.5213], ["S", "1a", 0.9705, 0.9906, 0.5297]]}}, "notes_on_the_results": {"notes": ["DFT reaches this structure both by itself and after a learned potential has taken the relaxation's first steps. No distortion of lower symmetry was looked for, except any that an order of spins or orbitals brings, so the crystal may be unstable against one.", "The crystal's relaxation moved far from the starting structure.", "Through its 5 to 6 S, each Sb shares edges with 4 to 9 Sb, and corners with 1 to 8 Sb (Sb–S–Sb 91 to 179°).", "No moments survive from a start with parallel spins. The first, coarse run had moments, which died in the relaxation.", "Its Fermi level lies about 0.8 eV below a gap of about 0.5 eV, with 3 holes between them for every 29 atoms."], "on_the_method": {"known_error": "On compounds with a large volume per atom in our tests, it missed measured formation enthalpies by 0.06 eV per atom and volumes by 1.7% on average. Its competing phases and elements may have used any of our builds. Put on one zero, their energies agreed within 0.13 meV per atom in nine of ten, but about one magnetic run in fifty ended in another state."}}, "run_times": {"relaxation_and_ground_state": ["The learned potential PET-MAD, first guess at the structure, which DFT may not use (29 atoms): 16 s on 4 vCPUs (AMD EPYC).", "r²SCAN+rVV10 single point, 6 runs (29 atoms): from 22 s (48 k-points, light settings) to 2.9 min (144 k-points, spin-polarised) on 16 vCPUs (AMD EPYC), summing to 6.2 min.", "r²SCAN+rVV10 relaxation, 4 runs (29 atoms): from 22 s (24 k-points, 2 steps) to 5.2 min (60 k-points, spin-polarised, 15 steps) on 16 vCPUs (AMD EPYC), summing to 11 min.", "r²SCAN+rVV10 single point with band energies (29 atoms, 72 k-points, bands at 164 k-points): 1.9 min on 16 vCPUs (AMD EPYC).", "r²SCAN+rVV10 single point with density of states (29 atoms, 30 k-points, 240-point k-mesh for the density of states): 46 s on 16 vCPUs (AMD EPYC).", "r²SCAN+rVV10+SOC single point with density of states (29 atoms, 30 k-points, 240-point k-mesh for the density of states): 3.3 min on 16 vCPUs (AMD EPYC).", "Together these used 6.2 vCPU-hours."]}}